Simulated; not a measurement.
{"formula": "In4Te3", "space_group": "Pnnm", "property": "relaxed structure and formation energy", "method": {"name": "r²SCAN+rVV10", "program": "dft", "known_error": "On compounds with a large volume per atom in our tests, it missed measured formation enthalpies by 0.06 eV per atom and volumes by 1.7% on average. Its competing phases and elements may have used one too. Put on one zero, their energies agreed within 0.13 meV per atom in nine of ten, but about one magnetic run in fifty ended in another state."}, "notes": ["The values with spin–orbit coupling rest on a further run, with no atom moved. All the others leave it out.", "The hull is built from a list of measured and predicted phases of these elements, in the same method. Most of those were relaxed by a learned potential and then loosely by DFT, which in a few left the potential's cell as it was.", "A label such as In1 counts that element's sites, in the structure's order.", "The formation energy is relative to fcc In and trigonal Te.", "Our list of phases has no other structure of this formula, so none was compared."], "caution": "Some of these results are doubtful; see the notes after them.", "values": {"formation_energy_eV_per_atom": -0.377, "energy_above_hull_meV_per_atom": 0, "cohesive_energy_eV_per_atom": 2.96, "band_gap_eV": 0.33, "gap_is_direct": true, "least_direct_gap_eV": 0.33, "density_g_per_cm3": 6.22, "volume_Å3_per_atom": 32.09, "magnetic_order": "none", "formation_energy_with_spin_orbit_eV_per_atom": -0.372, "band_gap_with_spin_orbit_eV": 0.31, "least_direct_gap_with_spin_orbit_eV": 0.31, "dimensions_of_bonding": 3, "is_polar": false, "nearest_neighbours_Å": {"In–In": 2.78, "In–Te": 2.83}, "neighbours": {"In1": "2 In at 2.78 and 2.81 Å and 4 Te (2 at 3.01 and 2 at 3.58 Å)", "In2": "5 Te (1 at 3.16, 2 at 3.31 and 2 at 3.47 Å) and 1 In at 3.52 Å [2 more Te at 3.89 Å]", "In3 and In4": "1 In at 2.78 to 2.81 Å and 3 Te at 2.83 to 2.91 Å [InTe₃, with angles of 100, 101, 103 and 106°]", "Te1": "5 In (2 at 2.85, 1 at 3.16 and 2 at 3.58 Å)", "Te2": "5 In (1 at 2.90, 2 at 2.91 and 2 at 3.47 Å)", "Te3": "5 In (1 at 2.83, 2 at 3.01 and 2 at 3.31 Å)"}, "lowest_mixture_of_other_formulas": [{"formula": "InTe", "space_group": "R3m", "share_of_atoms": 0.857, "formation_energy_eV_per_atom": -0.439, "structure_is_by_analogy": true}, {"formula": "In", "share_of_atoms": 0.143}], "energy_above_that_mixture_meV_per_atom": -1}, "measured": ["Measured at an unlisted temperature: a = 12.756 Å, b = 15.630 Å and c = 4.441 Å (Hogg and Sutherland, Acta Crystallographica B 29, 2483, 1973; COD 2106339). The relaxed volume is 1.5% larger. In the measured cell, the relaxed fractional coordinates put every atom within 0.07 Å of its measured place.", "Measured: band gap 0.48 eV (In4Se3 type, orthorhombic, direct).", "Measured: band gap 0.46 eV.", "Measured: band gap 0.48 eV.", "Measured: formation enthalpy -235.5 kJ/mol (powder, 298.15 K, bomb calorimetry of the reaction with Te to InTe).", "Measured: volume 31.62 Å³/atom (diffraction)."], "structure": {"cell": {"a": 12.838, "b": 15.713, "c": 4.454}, "sites": [["In", "4g", 0.0257, 0.1852, 0], ["In", "4g", 0.1063, 0.4292, 0], ["In", "4g", 0.1456, 0.0375, 0], ["In", "4g", 0.1554, 0.7145, 0], ["Te", "4g", 0.3525, 0.4241, 0], ["Te", "4g", 0.3598, 0.0961, 0], ["Te", "4g", 0.3628, 0.7758, 0]], "relaxed_in": "r²SCAN+rVV10", "before_relaxation": {"source": "a measured one from the Crystallography Open Database", "space_group": "Pnnm", "cell": {"a": 12.756, "b": 15.63, "c": 4.441}, "sites": [["In", "4g", 0.0248, 0.1831, 0], ["In", "4g", 0.1019, 0.4276, 0], ["In", "4g", 0.1459, 0.036, 0], ["In", "4g", 0.1551, 0.7154, 0], ["Te", "4g", 0.3519, 0.4223, 0], ["Te", "4g", 0.3605, 0.0965, 0], ["Te", "4g", 0.3626, 0.7739, 0]]}}, "notes_on_the_results": {"notes": ["DFT reaches this structure both by itself and after a learned potential has taken the relaxation's first steps. No distortion of lower symmetry was looked for, except any that an order of spins or orbitals brings, so the crystal may be unstable against one.", "With a gap as narrow as this crystal's, r²SCAN+rVV10 can put the wrong valley lowest, as it does in Ge.", "Through its 3 to 5 Te, each In shares edges with 1 to 6 In, and corners with 6 to 10 In (In–Te–In 98 to 170°).", "No moments survive from a start with parallel spins.", "The band gap is direct, at Γ.", "Spin–orbit coupling changes the gap by at most a third, and on average narrows the direct gaps by under a third of the least one, so the bands are taken not to be inverted by it. Its band edges weren't searched for again with spin–orbit coupling, so its gap with that may be too wide.", "In r²SCAN+rVV10, a gap as narrow as this crystal's is often half the real one, or less."]}, "run_times": {"relaxation_and_ground_state": ["The learned potential PET-MAD, first guess at the structure, which DFT may not use (28 atoms): 17 s on 4 vCPUs (AMD EPYC).", "r²SCAN+rVV10 single point, 4 runs (28 atoms, 12 k-points): from 24 s (light settings) to 42 s (spin-polarised) on 4 vCPUs, summing to 2.3 min.", "r²SCAN+rVV10 single point (28 atoms, 12 k-points, spin-polarised, light settings): 9 s on 16 vCPUs (AMD EPYC).", "r²SCAN+rVV10 relaxation, 3 runs (28 atoms): from 4 s (12 k-points, 5 steps) to 5 s (24 k-points, 8 steps) on one H100 GPU, summing to 14 s.", "r²SCAN+rVV10 relaxation (28 atoms, 12 k-points, 5 steps): 37 s on 4 vCPUs (AMD EPYC 9R45).", "r²SCAN+rVV10 single point with band energies (28 atoms, 24 k-points, bands at 66 k-points): 49 s on 16 vCPUs (AMD EPYC).", "r²SCAN+rVV10 single point with band energies (28 atoms, 24 k-points, bands at 4 k-points): 27 s on 4 vCPUs (AMD EPYC 9R45).", "r²SCAN+rVV10+SOC single point with band energies (28 atoms, 12 k-points, bands at 14 k-points): 4 s on one H100 GPU.", "Together these used 30 vCPU-minutes and 18 s of an H100."]}}